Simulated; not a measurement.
{"formula": "NaAg2MnBr6", "space_group": "R3", "property": "Bader charges", "method": {"name": "r²SCAN+U+rVV10 (U = 1.7 eV on Mn), with Bader's analysis of the density", "program": "our DFT code", "known_error": "In our tests on over 100 crystals, our DFT code's and VASP's mean charges of an element differed by 0.01 e in the median, and by about 0.3 e at most, in perchlorates, where our DFT code's match a calculation with all the electrons."}, "notes": ["A Bader charge is not an oxidation state: in a salt it's usually smaller, and in an alloy it also counts how the atoms share the space.", "Our own script averages the atoms' charges, and gives any maximum of the density on a bond between two like atoms of a non-metal or metalloid to those atoms.", "Electrons between the atoms, as in an electride, count as an atom's unless the density has a maximum there.", "The remaining notes are on the crystal's structure and ground state.", "r²SCAN+U+rVV10 can choose the wrong magnetic order, or give one to a crystal that really has none."], "caution": "The crystal's structure or ground state is in some doubt; see the notes after the results.", "values": {"mean_charges_e": {"Na": 0.87, "Ag": 0.61, "Mn": 1.37, "Br": -0.58}, "mean_basin_volumes_Å3": {"Na": 9.5, "Ag": 18.4, "Mn": 12.4, "Br": 34.2}}, "structure": {"cell": {"a": 6.917, "c": 19.168}, "sites": [["Na", "3a", 0, 0, 0], ["Ag", "3a", 0, 0, 0.1846], ["Ag", "3a", 0, 0, 0.6927], ["Mn", "3a", 0, 0, 0.508], ["Br", "9b", 0.0013, 0.3405, 0.7683], ["Br", "9b", 0.0408, 0.6919, 0.2635]], "relaxed_in": "r²SCAN+U+rVV10 (U = 1.7 eV on Mn)", "starting_structure": "a calculated one from the Alexandria database"}, "ground_state": {"method": "r²SCAN+U+rVV10", "program": "our DFT code", "energy_above_hull_meV_per_atom": 31, "magnetic_order": "ferromagnetic", "kind_of_order_is_decided_in_this_method": false}, "notes_on_the_results": {"notes": ["The remaining notes are on the crystal's structure and ground state.", "The crystal's relaxation began in space group P1 with 10 atoms in the primitive cell, and ended within 0.03 Å of the higher symmetry of space group R3.", "The magnetic order is undecided, since the lowest states are too close to rank with confidence.", "The crystal comes out as a metal with its U, which suits insulators: a U favours moments, and an order of charges or orbitals that would open a gap can be missed."]}, "run_times": {"this_property": ["Our DFT code, r²SCAN+U+rVV10 single point with Bader charges (10 atoms, 392 k-points, spin-polarised): 4.1 min on 16 vCPUs (Intel Xeon)."]}}